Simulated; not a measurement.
{"formula": "TiCrC2", "space_group": "P6_3/mmc", "property": "Bader charges", "method": {"name": "r²SCAN, with Bader's analysis of the density", "program": "our DFT code", "known_error": "In our tests on over 100 crystals, our DFT code's and VASP's mean charges of an element differed by 0.01 e in the median, and by about 0.3 e at most, in perchlorates, where our DFT code's match a calculation with all the electrons."}, "notes": ["A Bader charge is not an oxidation state: in a salt it's usually smaller, and in an alloy it also counts how the atoms share the space.", "Our own script averages the atoms' charges, and gives any maximum of the density on a bond between two like atoms of a non-metal or metalloid to those atoms.", "Electrons between the atoms, as in an electride, count as an atom's unless the density has a maximum there.", "The remaining notes are on the crystal's structure and ground state.", "r²SCAN puts the magnetic metals Cr, Fe and Co too low in energy beside many of their compounds, so one that has been made can seem unstable, most of all where that element is among its competing phases."], "caution": "The crystal's structure or ground state is in some doubt; see the notes after the results.", "values": {"mean_charges_e": {"Ti": 1.77, "Cr": 1.32, "C": -1.55}, "mean_basin_volumes_Å3": {"Ti": 7.5, "Cr": 7.9, "C": 10.5}}, "structure": {"cell": {"a": 2.941, "c": 9.715}, "sites": [["Ti", "2a", 0, 0, 0], ["Cr", "2c", "1/3", "2/3", 0.25], ["C", "4f", "1/3", "2/3", 0.6326]], "relaxed_in": "r²SCAN", "starting_structure": "a calculated one from the Alexandria database"}, "ground_state": {"method": "r²SCAN", "program": "our DFT code", "energy_above_hull_meV_per_atom": 60, "magnetic_order": "antiferromagnetic"}, "notes_on_the_results": {"notes": ["The remaining notes are on the crystal's structure and ground state.", "DFT often gives a metal weak moments that the real one lacks, so this one's may not be real."]}, "run_times": {"this_property": ["Our DFT code, r²SCAN single point with Bader charges (32 atoms, 500 k-points, spin-polarised): 3.1 min on 16 vCPUs (AMD EPYC)."]}}